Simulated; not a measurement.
{"formula": "SrEu2SbBr3", "space_group": "P4/mmm", "property": "relaxed structure and formation energy", "method": {"name": "r²SCAN+rVV10", "program": "dft"}, "notes": ["A learned potential took the relaxation's first steps, and DFT finished it. No distortion of lower symmetry was looked for, except any that an order of spins or orbitals brings, so the crystal may be unstable against one.", "The hull is built from a list of measured and predicted phases of these elements, in the same method. Most of those were relaxed by a learned potential and then loosely by DFT, which in a few left the potential's cell as it was.", "A label such as Br1 counts that element's sites, in the structure's order.", "Our list of phases has no other structure of this formula, so none was compared.", "r²SCAN can make the volume of a compound of divalent Eu 5% too small."], "caution": "Some of these results are doubtful; see the notes after them.", "structure": {"cell": {"a": 6.297, "c": 6.336}, "sites": [["Sr", "1a", 0, 0, 0], ["Eu", "2e", 0, 0.5, 0.5], ["Sb", "1b", 0, 0, 0.5], ["Br", "1d", 0.5, 0.5, 0.5], ["Br", "2f", 0, 0.5, 0]], "relaxed_in": "r²SCAN+rVV10", "before_relaxation": {"source": "a calculated one from the Open Quantum Materials Database", "space_group": "P4/mmm", "cell": {"a": 6.318, "c": 6.327}, "sites": [["Sr", "1a", 0, 0, 0], ["Eu", "2e", 0, 0.5, 0.5], ["Sb", "1b", 0, 0, 0.5], ["Br", "1d", 0.5, 0.5, 0.5], ["Br", "2f", 0, 0.5, 0]]}}, "values": {"formation_energy_eV_per_atom": -1.958, "energy_above_hull_meV_per_atom": 52, "cohesive_energy_eV_per_atom": 3.96, "band_gap_eV": 0.0, "states_at_fermi_level_per_eV_per_atom": 0.016, "unenhanced_sommerfeld_coefficient_mJ_per_K2_per_mol_of_atoms": 0.04, "density_g_per_cm3": 4.98, "volume_Å3_per_atom": 35.89, "magnetic_order": "ferromagnetic", "kind_of_order_is_decided_in_this_method": false, "net_moment_μB_per_formula_unit": 14.0, "formation_energy_with_spin_orbit_eV_per_atom": -1.954, "band_gap_with_spin_orbit_eV": 0.0, "states_at_fermi_level_with_spin_orbit_per_eV_per_atom": null, "dimensions_of_bonding": 3, "is_polar": false, "nearest_neighbours_Å": {"Eu–Br": 3.15, "Eu–Sb": 3.15, "Sr–Br": 3.15}, "neighbours": {"Sr": "4 Br at 3.15 Å and 2 Sb at 3.17 Å", "Eu": "2 Sb at 3.15 Å and 4 Br (2 at 3.15 and 2 at 3.17 Å)", "Sb": "4 Eu at 3.15 Å and 2 Sr at 3.17 Å", "Br1": "4 Eu at 3.15 Å", "Br2": "2 Sr at 3.15 Å and 2 Eu at 3.17 Å"}, "lowest_mixture_of_other_formulas": [{"formula": "SrBr2", "space_group": "P4/n", "share_of_atoms": 0.429, "formation_energy_eV_per_atom": -2.424, "structure_is_from": "the Materials Project"}, {"formula": "Eu5Sb3Br", "space_group": "P6_3/mcm", "share_of_atoms": 0.429, "formation_energy_eV_per_atom": -1.491, "structure_is_by_analogy": true}, {"formula": "EuBr2", "space_group": "P4/n", "share_of_atoms": 0.143, "formation_energy_eV_per_atom": -2.329, "structure_is_from": "the Materials Project"}], "energy_above_that_mixture_meV_per_atom": 52}, "notes_on_the_results": {"notes": ["The values with spin–orbit coupling rest on a further run, with no atom moved and the spins started along c. All the others leave it out. The states vary steeply with energy near the Fermi level, so their average can be far from the density at that level itself.", "The states at the Fermi level are averaged over about 0.1 eV. The mesh of k-points doesn't resolve so few, so they and the Sommerfeld coefficient are only rough.", "Through its 4 Br, Sr shares corners with 4 Sr (Sr–Br–Sr 180°) and 8 Eu. Through its 4 Br, Eu shares corners with 4 Sr and 8 Eu (Eu–Br–Eu 90 to 180°). That count leaves out Sb.", "The formation energy is relative to fcc Sr (ferromagnetic in r²SCAN+rVV10, unlike the real metal; the moments lower that metal by about 8 meV per Sr atom), distorted bcc Eu (antiferromagnetic in r²SCAN+rVV10), rhombohedral Sb and solid Br₂.", "The magnetic order is undecided, since the lowest states are too close to rank with confidence.", "Any gap is under 0.05 eV, as the valence and conduction bands touch or nearly do. r²SCAN puts europium's filled 4f states too high, which often closes a gap, and then makes its magnetic order unreliable. In that functional the crystal's electrons nearly fill whole bands, so the real one may well be a semiconductor.", "With spin–orbit coupling it has no gap, as the valence and conduction bands, of both spins together, touch. Without it there is none, as they touch.", "r²SCAN+rVV10 can choose the wrong magnetic order in a metal."], "on_the_method": {"known_error": "On compounds with a large volume per atom in our tests, it missed measured formation enthalpies by 0.06 eV per atom and volumes by 1.7% on average. Its competing phases and elements may have used any of our builds. Put on one zero, their energies agreed within 0.13 meV per atom in nine of ten, but about one magnetic run in fifty ended in another state."}}, "run_times": {"relaxation_and_ground_state": ["The learned potential PET-OMat, first guess at the structure, which DFT may not use (7 atoms): 7 s on 4 vCPUs (Intel Xeon).", "r²SCAN+rVV10 single point, 5 runs (7 atoms, spin-polarised): from 14 s (36 k-points) to 28 s (250 k-points, light settings) on 4 vCPUs (Intel Xeon), summing to 1.9 min.", "r²SCAN+rVV10 single point, 7 runs (spin-polarised, light settings): from 10 s (14 atoms, 100 k-points) to 28 s (28 atoms, 48 k-points) on 16 vCPUs (Intel Xeon), summing to 2.2 min.", "r²SCAN+rVV10 relaxation, 5 runs (spin-polarised): from 9 s (7 atoms, 150 k-points, 5 steps) to 2.3 min (28 atoms, 96 k-points, 3 steps) on 16 vCPUs (Intel Xeon), summing to 3.4 min.", "r²SCAN+rVV10 single point with band energies, 4 runs (7 atoms, 384 k-points, spin-polarised): from 16 s (bands at 8 k-points) to 37 s (bands at 292 k-points) on 16 vCPUs (Intel Xeon), summing to 98 s.", "r²SCAN+rVV10 single point with density of states (7 atoms, 5×5×5 k-mesh, 10×10×10 k-mesh for the density of states, spin-polarised): 29 s on 16 vCPUs (Intel Xeon).", "r²SCAN+rVV10+SOC single point with density of states (7 atoms, 5×5×5 k-mesh, 10×10×10 k-mesh for the density of states): 3.6 min on 16 vCPUs (Intel Xeon).", "r²SCAN+rVV10+SOC single point with band energies (7 atoms, 5×5×5 k-mesh, bands at 14 k-points): 24 s on 16 vCPUs (Intel Xeon).", "Together these used 3.3 vCPU-hours."]}}